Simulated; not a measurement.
{"material": "amorphous ZrSiO₄", "defect": "P in place of Si", "method": "These results are calculated by density functional theory, in the hybrid HSE06 unless a key names another functional. The film is modelled by 6 periodic cells, with no surface, which were chosen from 8 for a low energy, a wide gap and few dangling bonds. First the learned potential PET-MAD-S 1.6 quenched them from the melt at about 70 K/ps, with springs to keep hot anions from pairing. r²SCAN then aged each by keeping whichever of over 100 local disturbances lowered it, and r²SCAN+rVV10 relaxed it to zero stress. Plain r²SCAN then relaxed its atoms once more. Each site is a random Si atom of a cell. The film only relaxes about the defect, and isn't melted or annealed with it, so an impurity that was there during growth may be bonded otherwise. Our plane-wave PAW DFT code relaxed each charge at fixed volume and spin, first in r²SCAN (500 eV) from distorted starts and from the neighbouring charges' structures, and then in HSE06 (450 eV) from the best of those, at Γ. Spin–orbit coupling and zero-point motion are left out. Charged cells have Kumagai and Oba's correction, and vertical levels that of Gake et al., both in our own code, with the film's dielectric constants from perturbation theory in r²SCAN, at Γ in one to three of its cells.", "known_error": "In our tests, mostly on vacancies, H and main-group guests in oxides and nitrides, a site's thermodynamic level in HSE06 moved by 0.05 eV in VASP at the same structures (root mean square), by 0.2 in a cell four times as large, and by 0.2 with 60% more starts, which moved a mean of six sites by 0.1. Most hardly moved, and a few by 1 eV or more. Those starts moved HSE06's vertical levels by 0.4 eV, and formation energies in both HSE06 and r²SCAN by 0.2, apart from two sites in Si₃N₄. Where we compared them, HSE06's gaps of such cells lay from about 1.5 eV under measured ones (SiO₂ and AlN) to about 1 over (Nb₂O₅), so whether a level near an edge is in a real film's gap isn't settled.", "check_against_measurements": "In HSE06, eleven vertical levels in amorphous oxides were 0.9 eV from measured absorption, photoemission and detrapping energies (root mean square), which misses our bar of 0.6, though an absorption also has the attraction that these leave out. The error in a change was 1.2 eV, against 2.1 for predicting none. HSE06's thermodynamic levels in two silicate glasses failed against redox potentials in melts: under 80% of pairs were in order, and changes were worse than predicting none. A melt compensates each charge and these cells don't, and the errors follow the defect's charge, by about 1 eV for each unit.", "definitions": "A level is the Fermi level at which two relaxed charges are equal in energy, whatever barrier lies between them. A vertical level keeps the atoms of its first charge, and has no attraction between electron and hole. Each method's edges are its own highest filled and lowest empty levels of the same cell with nothing added. They can be tail states, and they and the film's own traps can lie on the miscoordinated atoms that a fast quench leaves. U is the level at which a charge gains an electron less that at which it loses one. It is given only at sites where every carrier is on or beside the defect, and the spin on the P changes in both steps with no bond between anions made or broken, so its mean needn't be the difference of the mean levels. A carrier counts as spread if under about half of it lies in a sphere of 15 atoms' volume. So small a cell can't hold a shallow, hydrogen-like state. A state with no unpaired electron is spin-restricted. Each method has its own state of each charge, which is the lowest that it found, except that one with a spread carrier has to be 0.7 eV lower to count, and one with a carrier trapped elsewhere 0.5 eV. Charges that weren't tried can be lower, as the film itself can trap further carriers. A bond is any contact within 0.45 Å of the covalent radii's sum that no third atom bridges at over 80°. Formation energies have the Fermi level at the method's own valence edge, and exchange atoms with black P and Si. They leave out what the glass itself gained, where undoing the defect shows a gain. If the P held all the change, its formal valence would be the charge plus 4. An atom's spin or share is that in its Voronoi cell.", "charges_tried": ["+1", "0", "−1"], "site": "3 of 6", "place_angstrom": [3.94, 2.0, 4.99], "bonds_of_the_Si_that_was_there_in_r2scan": "O at 1.62, O at 1.62, O at 1.64, O at 1.64 Å", "the_host_cells_atoms_by_number_of_bonds_in_r2scan": {"O": {"2": 35, "3": 36, "4": 1}, "Si": {"4": 18}, "Zr": {"5": 2, "6": 12, "7": 4}}, "structure_before_relaxing_made_from_the_r2scan_host": {"lattice_angstrom": [[10.848, -0.002, -0.094], [0.002, 11.508, -0.171], [-0.094, -0.176, 11.243]], "positions_angstrom": {"O1": [0.78, 3.13, 5.16], "O2": [8.02, 4.83, 6.69], "O3": [3.99, 6.51, 6.01], "O4": [7.89, 0.67, 5.81], "O5": [2.69, 11.34, 8.39], "O6": [3.62, 6.67, 0.74], "O7": [9.21, 7.22, 9.17], "O8": [5.0, 9.96, 8.96], "O9": [8.06, 8.43, 2.76], "O10": [6.27, 6.5, 0.48], "O11": [8.39, 2.78, 8.98], "O12": [2.01, 3.77, 9.98], "O13": [9.93, 1.72, 6.6], "O14": [1.41, 6.09, 8.55], "O15": [4.26, 0.64, 5.85], "O16": [6.31, 8.15, 7.55], "O17": [3.59, 4.4, 3.79], "O18": [5.92, 10.49, 6.37], "O19": [2.33, 8.51, 7.72], "O20": [8.98, 3.4, 0.19], "O21": [10.34, 4.21, 2.33], "O22": [10.35, 4.62, 9.74], "O23": [9.97, 0.84, 4.06], "O24": [1.38, 7.99, 1.55], "O25": [10.65, 4.18, 7.25], "O26": [-0.04, 9.41, 8.21], "O27": [10.43, 7.43, 3.07], "O28": [1.72, 0.41, 10.93], "O29": [10.73, 1.99, 9.95], "O30": [5.35, 2.07, 4.16], "O31": [4.7, 7.31, 9.29], "O32": [9.02, 5.8, 1.0], "O33": [6.46, 0.85, 8.43], "O34": [1.26, 10.71, 3.89], "O35": [2.81, 1.86, 3.83], "O36": [6.04, 3.16, 10.44], "O37": [8.55, 5.71, 4.28], "O38": [10.49, 9.04, 5.04], "O39": [7.59, 8.79, 5.36], "O40": [4.85, 2.76, 1.59], "O41": [5.09, 6.25, 2.82], "O42": [9.86, 6.91, 6.44], "O43": [4.05, 2.05, 8.38], "O44": [5.1, 8.67, 1.5], "O45": [7.59, 5.12, 9.41], "O46": [1.25, 6.22, -0.11], "O47": [9.02, -0.09, 9.77], "O48": [3.81, 4.74, 8.21], "O49": [2.45, 8.43, 10.49], "O50": [1.62, 5.68, 3.09], "O51": [8.16, 10.02, 7.68], "O52": [7.44, 3.96, 2.23], "O53": [3.29, 8.52, 3.32], "O54": [0.8, 0.64, 2.0], "O55": [7.84, 10.41, 0.95], "O56": [4.06, 1.56, -0.35], "O57": [8.59, 3.05, 4.76], "O58": [6.32, 4.44, 4.81], "O59": [9.15, 1.08, 1.29], "O60": [1.45, 2.14, 7.64], "O61": [3.57, 10.86, 1.86], "O62": [10.12, 10.1, 2.32], "O63": [6.59, 1.1, 0.5], "O64": [7.26, 12.07, 2.9], "O65": [7.05, 8.5, 10.0], "O66": [6.07, 3.52, 7.81], "O67": [5.33, 10.14, 3.67], "O68": [1.95, 2.95, 1.56], "O69": [1.73, 7.52, 5.07], "O70": [9.23, 8.39, 0.35], "O71": [3.9, 3.2, 6.08], "O72": [0.03, 9.95, 10.64], "Si73": [4.3, 9.6, 2.57], "Si74": [7.0, 9.33, 6.71], "Si75": [9.64, 3.15, 10.04], "Si76": [2.3, 7.48, 0.33], "Si77": [6.91, 3.65, 9.17], "Si78": [5.07, 7.05, 1.38], "Si79": [0.38, 2.84, 6.69], "Si80": [5.72, 8.52, 9.04], "Si81": [8.79, 9.31, 1.65], "Si82": [0.07, 11.42, 3.08], "Si83": [4.45, 3.42, 7.59], "Si84": [8.87, 4.24, 1.58], "Si85": [7.67, 0.48, 1.53], "Si86": [1.13, 5.06, 9.76], "Si87": [9.09, 1.59, 5.17], "Si88": [7.89, 4.5, 5.12], "Si89": [5.47, 2.21, 0.18], "Zr90": [10.52, 0.35, 11.28], "Zr91": [8.9, 7.65, 4.44], "Zr92": [1.15, 8.77, 3.56], "Zr93": [3.38, 6.45, 4.18], "Zr94": [7.85, 6.7, 10.78], "Zr95": [2.25, 1.83, 9.44], "Zr96": [9.21, 9.27, 9.5], "Zr97": [0.13, 6.18, 1.83], "Zr98": [3.42, 6.66, 7.9], "Zr99": [1.64, 3.61, 3.38], "Zr100": [9.36, 5.58, 7.84], "Zr101": [8.28, 0.62, 8.04], "Zr102": [1.72, 9.8, 9.26], "Zr103": [4.66, 0.03, 7.9], "Zr104": [5.54, 4.06, 3.07], "Zr105": [2.9, 1.21, 1.49], "Zr106": [0.54, 8.17, 6.65], "Zr107": [6.13, 11.68, 4.51], "P108": [3.94, 2.0, 4.99]}}, "gap_in_hse06_ev": 5.61, "gap_in_r2scan_ev": 4.39, "levels": [{"charges": "+1/0", "above_valence_edge_in_hse06_ev": 4.95, "below_conduction_edge_in_hse06_ev": 0.66, "above_valence_edge_in_r2scan_ev": 4.04, "notes_on_hse06": ["Here a carrier lies mainly on the film's atoms beyond the defect's first neighbours at charge 0, in a trap that the film has anyway or that the defect made."]}, {"charges": "0/−1", "above_valence_edge_in_hse06_ev": 3.95, "below_conduction_edge_in_hse06_ev": 1.66, "above_valence_edge_in_r2scan_ev": 3.17, "notes_on_hse06": ["Here a carrier lies mainly on the film's atoms beyond the defect's first neighbours at charge 0, in a trap that the film has anyway or that the defect made."]}, {"charges": "+1/−1", "above_valence_edge_in_hse06_ev": 4.45, "below_conduction_edge_in_hse06_ev": 1.16, "above_valence_edge_in_r2scan_ev": 3.61}], "vertical_levels": [{"from_charge": "−1", "to_charge": "0", "above_valence_edge_in_hse06_ev": 0.69, "below_conduction_edge_in_hse06_ev": 4.92}], "states_in_hse06": [{"charge": "+1", "unpaired_electrons": 0, "lowest_of_the_charges_tried_at_fermi_levels": "below 4.45 eV", "formation_energy_in_r2scan_ev": -0.73, "correction_included_in_hse06_ev": 0.17, "bonds_of_the_added_P": "O at 1.49, O at 1.54, O at 1.55, O at 1.55 Å", "unpaired_electrons_tried_in_either_method": [0], "starts": {"HSE06": 1, "r²SCAN": 7}, "largest_force_ev_per_angstrom": 0.043, "relaxed_positions_of_atoms_that_moved_over_0.15_angstrom": {"O1": [0.68, 3.26, 5.18], "O35": [2.74, 1.92, 4.33], "O40": [4.97, 2.99, 1.57], "O54": [0.7, 0.53, 1.87], "O55": [7.6, 10.36, 1.09], "O59": [9.05, 0.94, 1.21], "O68": [2.07, 2.76, 1.83], "Zr90": [10.4, 0.32, 11.17], "Zr104": [5.57, 4.21, 3.03], "Zr105": [2.73, 1.01, 1.3], "P108": [4.0, 2.02, 5.13]}}, {"charge": "0", "unpaired_electrons": 1, "carriers": "some trapped elsewhere in the film", "formation_energy_in_r2scan_ev": 3.31, "bonds_of_the_added_P": "O at 1.49, O at 1.53, O at 1.55, O at 1.55 Å", "atoms_with_most_spin": [{"atom": "Zr102", "spin": 0.27, "from_the_added_atom_angstrom": 6.1, "bonds": "O at 2.02, O at 2.02, O at 2.09, O at 2.16, O at 2.20, O at 2.46 Å"}, {"atom": "Zr95", "spin": 0.22, "from_the_added_atom_angstrom": 4.6, "bonds": "O at 1.99, O at 2.08, O at 2.14, O at 2.16, O at 2.17, O at 2.39, O at 2.46 Å"}], "other_minima": [{"uncorrected_energy_over_this_in_hse06_ev": 1.02, "unpaired_electrons": 1, "carriers": "on or beside the defect"}], "unpaired_electrons_tried_in_either_method": [1], "starts": {"HSE06": 2, "r²SCAN": 13}, "largest_force_ev_per_angstrom": 0.032, "relaxed_positions_of_atoms_that_moved_over_0.15_angstrom": {"O1": [0.63, 3.27, 5.15], "O8": [5.13, 10.01, 9.0], "O15": [4.33, 0.75, 5.92], "O35": [2.75, 1.95, 4.36], "O40": [4.97, 2.94, 1.59], "O54": [0.74, 0.53, 1.89], "O55": [7.63, 10.35, 1.1], "O59": [9.1, 0.92, 1.2], "O68": [2.07, 2.78, 1.83], "O71": [4.05, 3.23, 6.14], "Zr95": [2.15, 1.71, 9.32], "Zr105": [2.8, 1.03, 1.33], "P108": [4.01, 2.05, 5.15]}}, {"charge": "−1", "unpaired_electrons": 0, "carriers": "on or beside the defect", "lowest_of_the_charges_tried_at_fermi_levels": "above 4.45 eV", "formation_energy_in_r2scan_ev": 6.48, "correction_included_in_hse06_ev": 0.11, "bonds_of_the_added_P": "O at 1.58, O at 1.59, O at 1.61, Zr at 2.73 Å", "unpaired_electrons_tried_in_either_method": [0, 2], "starts": {"HSE06": 1, "r²SCAN": 19}, "largest_force_ev_per_angstrom": 0.02, "relaxed_positions_of_atoms_that_moved_over_0.15_angstrom": {"O1": [0.85, 2.78, 5.25], "O2": [8.2, 4.94, 6.77], "O3": [3.77, 6.48, 6.2], "O4": [7.68, 0.73, 5.73], "O6": [3.68, 6.53, 0.59], "O7": [9.35, 7.18, 9.22], "O8": [5.13, 10.03, 8.89], "O9": [8.06, 8.28, 2.69], "O12": [2.0, 3.57, 10.13], "O13": [9.81, 1.6, 6.57], "O14": [1.39, 5.89, 8.68], "O15": [4.21, 0.96, 5.89], "O16": [6.18, 8.2, 7.36], "O17": [3.73, 4.52, 4.02], "O18": [5.74, 10.51, 6.15], "O23": [9.82, 0.87, 4.0], "O24": [1.51, 7.84, 1.57], "O25": [10.71, 4.05, 7.21], "O26": [-0.05, 9.58, 8.12], "O28": [1.66, 0.14, 10.78], "O29": [10.7, 1.91, 10.14], "O30": [5.35, 2.53, 4.52], "O32": [9.16, 5.86, 0.98], "O35": [4.25, 0.83, 3.01], "O37": [8.96, 5.73, 4.38], "O38": [10.45, 9.12, 4.91], "O40": [5.11, 3.35, 1.51], "O42": [10.08, 6.99, 6.53], "O44": [5.1, 8.53, 1.36], "O46": [1.27, 6.01, 0.02], "O48": [3.92, 4.78, 8.58], "O49": [2.3, 8.19, 10.35], "O50": [1.66, 5.6, 3.35], "O51": [8.04, 10.03, 7.51], "O52": [7.58, 4.14, 2.39], "O54": [0.69, 0.55, 1.9], "O55": [7.49, 10.44, 1.24], "O56": [3.97, 1.66, -0.07], "O58": [6.54, 4.91, 4.83], "O59": [9.03, 0.94, 1.16], "O60": [1.29, 1.9, 7.8], "O61": [3.16, 10.28, 1.63], "O62": [9.95, 10.13, 2.27], "O63": [6.44, 1.18, 0.56], "O64": [7.16, 12.42, 2.93], "O65": [7.11, 8.43, 9.78], "O67": [5.33, 10.09, 3.42], "O68": [2.17, 2.61, 2.19], "O69": [1.75, 7.72, 5.02], "O70": [9.01, 8.59, 0.26], "O71": [3.92, 3.42, 6.39], "O72": [-0.05, 9.79, 10.57], "Si73": [4.27, 9.43, 2.43], "Si74": [6.86, 9.38, 6.51], "Si76": [2.32, 7.33, 0.29], "Si78": [5.09, 6.93, 1.29], "Si79": [0.32, 2.63, 6.76], "Si81": [8.6, 9.35, 1.65], "Si82": [-0.09, 11.44, 3.02], "Si83": [4.51, 3.49, 7.9], "Si85": [7.52, 0.55, 1.57], "Si86": [1.15, 4.87, 9.9], "Si87": [8.91, 1.59, 5.12], "Si88": [8.06, 4.65, 5.18], "Si89": [5.41, 2.39, 0.27], "Zr90": [10.44, 0.19, 11.23], "Zr95": [2.25, 1.66, 9.52], "Zr96": [9.16, 9.24, 9.35], "Zr97": [0.26, 6.06, 1.98], "Zr98": [3.32, 6.64, 8.09], "Zr99": [1.92, 3.57, 3.76], "Zr100": [9.62, 5.58, 7.87], "Zr104": [5.67, 4.23, 3.2], "Zr105": [2.94, 0.82, 1.63], "Zr106": [0.56, 8.39, 6.56], "Zr107": [5.74, 11.83, 4.19], "P108": [3.92, 2.39, 5.2]}}]}